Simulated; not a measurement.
{"formula": "Mg2ZnF6", "space_group": "Pnnm", "property": "infrared spectrum", "method": {"name": "r²SCAN, from the harmonic vibrations at Γ and the Born charges", "program": "dft", "known_error": "In our tests of r²SCAN on 200 measured infrared and Raman lines of 41 crystals, half of the frequencies were within 1.6% and nine in ten within 7%, soft ones worst, but no intensity was compared with a measurement."}, "notes": ["By symmetry, the optical modes are 6Ag + 6B1g + 6B2g + 6B3g, seen in Raman spectra alone; 5B1u + 8B2u + 8B3u, seen in infrared spectra alone; and 6Au, seen in neither.", "Only a few kinds of bond are examined in naming a mode's motion, so it may also stretch others.", "The lines are at their harmonic, transverse frequencies. Stability away from Γ wasn't calculated. Intensities are areas, averaged over directions and for a mole of the formula as it's written. A relative one has the largest as 100, and is null where symmetry forbids the line. Brackets give the direction of the field that is absorbed. Only the main shares of the kinetic energy are given.", "The remaining notes are on the crystal's structure and ground state.", "The gap of a halide in r²SCAN is typically 25 to 35% too narrow, by our tests."], "caution": "Some of these results are doubtful; see the notes after them.", "structure": {"cell": {"a": 4.604, "b": 5.205, "c": 8.642}, "sites": [["Mg", "4e", 0, 0, 0.1838], ["Zn", "2c", 0, 0.5, 0], ["F", "4g", 0.2016, 0.1639, 0], ["F", "8h", 0.2352, 0.6731, 0.1721]], "relaxed_in": "r²SCAN", "starting_structure": "a calculated one from the Alexandria database"}, "values": {"infrared_active_lines": 21, "strongest_line_cm-1": 378, "its_intensity_km_per_mol": 359, "total_intensity_km_per_mol": 2219, "highest_polar_longitudinal_frequency_cm-1": 582, "lines": [{"frequency_cm-1": 90, "symmetry": "B3g", "relative_intensity": null, "raman_active": true, "kinetic_energy": "F 73%, Mg 27%"}, {"frequency_cm-1": 93, "symmetry": "B2u (∥ b)", "relative_intensity": 0, "raman_active": false, "kinetic_energy": "Zn 82%"}, {"frequency_cm-1": 129, "symmetry": "B3u (∥ a)", "relative_intensity": 0, "raman_active": false, "kinetic_energy": "Zn 56%, F 33%"}, {"frequency_cm-1": 151, "symmetry": "B3u (∥ a)", "relative_intensity": 2, "raman_active": false, "kinetic_energy": "Zn 61%, F 21%, Mg 18%"}, {"frequency_cm-1": 156, "symmetry": "Au", "relative_intensity": null, "raman_active": false, "kinetic_energy": "Zn 69%, F 22%"}, {"frequency_cm-1": 162, "symmetry": "B2g", "relative_intensity": null, "raman_active": true, "kinetic_energy": "F 69%, Mg 31%"}, {"frequency_cm-1": 183, "symmetry": "B3u (∥ a)", "relative_intensity": 10, "raman_active": false, "kinetic_energy": "F 92%"}, {"frequency_cm-1": 185, "symmetry": "Au", "relative_intensity": null, "raman_active": false, "kinetic_energy": "F 89%"}, {"frequency_cm-1": 189, "symmetry": "B3g", "relative_intensity": null, "raman_active": true, "kinetic_energy": "F 62%, Mg 38%"}, {"frequency_cm-1": 190, "symmetry": "B2u (∥ b)", "relative_intensity": 11, "raman_active": false, "kinetic_energy": "F 80%"}, {"frequency_cm-1": 190, "symmetry": "B2g", "relative_intensity": null, "raman_active": true, "kinetic_energy": "F 94%"}, {"frequency_cm-1": 204, "symmetry": "Ag", "relative_intensity": null, "raman_active": true, "kinetic_energy": "F 100%"}, {"frequency_cm-1": 215, "symmetry": "B1u (∥ c)", "relative_intensity": 36, "raman_active": false, "kinetic_energy": "Zn 57%, F 41%"}, {"frequency_cm-1": 223, "symmetry": "B1g", "relative_intensity": null, "raman_active": true, "kinetic_energy": "F 74%, Mg 26%"}, {"frequency_cm-1": 230, "symmetry": "B2u (∥ b)", "relative_intensity": 0, "raman_active": false, "kinetic_energy": "F 88%"}, {"frequency_cm-1": 232, "symmetry": "Au", "relative_intensity": null, "raman_active": false, "kinetic_energy": "F 54%, Mg 43%"}, {"frequency_cm-1": 272, "symmetry": "B2g", "relative_intensity": null, "raman_active": true, "kinetic_energy": "F 90%", "motion": "stretches Mg–F"}, {"frequency_cm-1": 274, "symmetry": "B3u (∥ a)", "relative_intensity": 29, "raman_active": false, "kinetic_energy": "F 65%, Zn 19%, Mg 16%"}, {"frequency_cm-1": 274, "symmetry": "B1g", "relative_intensity": null, "raman_active": true, "kinetic_energy": "F 96%"}, {"frequency_cm-1": 275, "symmetry": "B2u (∥ b)", "relative_intensity": 7, "raman_active": false, "kinetic_energy": "F 50%, Zn 42%"}, {"frequency_cm-1": 284, "symmetry": "Ag", "relative_intensity": null, "raman_active": true, "kinetic_energy": "F 93%"}, {"frequency_cm-1": 284, "symmetry": "B1u (∥ c)", "relative_intensity": 3, "raman_active": false, "kinetic_energy": "F 77%, Mg 15%"}, {"frequency_cm-1": 292, "symmetry": "B3g", "relative_intensity": null, "raman_active": true, "kinetic_energy": "F 95%"}, {"frequency_cm-1": 294, "symmetry": "Au", "relative_intensity": null, "raman_active": false, "kinetic_energy": "F 94%", "motion": "stretches Mg–F"}, {"frequency_cm-1": 296, "symmetry": "B2g", "relative_intensity": null, "raman_active": true, "kinetic_energy": "F 57%, Mg 43%"}, {"frequency_cm-1": 318, "symmetry": "Ag", "relative_intensity": null, "raman_active": true, "kinetic_energy": "F 99%"}, {"frequency_cm-1": 328, "symmetry": "B1g", "relative_intensity": null, "raman_active": true, "kinetic_energy": "F 99%"}, {"frequency_cm-1": 332, "symmetry": "B3g", "relative_intensity": null, "raman_active": true, "kinetic_energy": "F 91%"}, {"frequency_cm-1": 337, "symmetry": "B2u (∥ b)", "relative_intensity": 65, "raman_active": false, "kinetic_energy": "F 59%, Mg 34%", "motion": "stretches Zn–F and Mg–F"}, {"frequency_cm-1": 338, "symmetry": "B2g", "relative_intensity": null, "raman_active": true, "kinetic_energy": "Mg 79%, F 21%", "motion": "stretches Mg–F"}, {"frequency_cm-1": 341, "symmetry": "B1u (∥ c)", "relative_intensity": 29, "raman_active": false, "kinetic_energy": "F 94%", "motion": "stretches Zn–F"}, {"frequency_cm-1": 347, "symmetry": "Ag", "relative_intensity": null, "raman_active": true, "kinetic_energy": "Mg 57%, F 43%"}, {"frequency_cm-1": 353, "symmetry": "B3u (∥ a)", "relative_intensity": 5, "raman_active": false, "kinetic_energy": "F 90%", "motion": "stretches Zn–F"}, {"frequency_cm-1": 373, "symmetry": "B2u (∥ b)", "relative_intensity": 25, "raman_active": false, "kinetic_energy": "Mg 60%, F 32%", "motion": "stretches Mg–F"}, {"frequency_cm-1": 378, "symmetry": "B1u (∥ c)", "relative_intensity": 100, "raman_active": false, "kinetic_energy": "Mg 52%, F 47%", "motion": "stretches Mg–F"}, {"frequency_cm-1": 381, "symmetry": "B3g", "relative_intensity": null, "raman_active": true, "kinetic_energy": "Mg 86%", "motion": "stretches Mg–F"}, {"frequency_cm-1": 385, "symmetry": "B3u (∥ a)", "relative_intensity": 74, "raman_active": false, "kinetic_energy": "F 51%, Mg 41%", "motion": "stretches Mg–F and Zn–F"}, {"frequency_cm-1": 399, "symmetry": "B2u (∥ b)", "relative_intensity": 96, "raman_active": false, "kinetic_energy": "F 60%, Mg 24%, Zn 16%", "motion": "stretches Zn–F and Mg–F"}, {"frequency_cm-1": 409, "symmetry": "B1g", "relative_intensity": null, "raman_active": true, "kinetic_energy": "F 80%, Mg 20%"}, {"frequency_cm-1": 415, "symmetry": "Ag", "relative_intensity": null, "raman_active": true, "kinetic_energy": "F 82%, Mg 18%", "motion": "stretches Mg–F"}, {"frequency_cm-1": 427, "symmetry": "B1g", "relative_intensity": null, "raman_active": true, "kinetic_energy": "F 97%", "motion": "stretches Mg–F"}, {"frequency_cm-1": 436, "symmetry": "B3g", "relative_intensity": null, "raman_active": true, "kinetic_energy": "F 64%, Mg 36%", "motion": "stretches Mg–F"}, {"frequency_cm-1": 438, "symmetry": "Au", "relative_intensity": null, "raman_active": false, "kinetic_energy": "F 86%", "motion": "stretches Zn–F and Mg–F"}, {"frequency_cm-1": 440, "symmetry": "B3u (∥ a)", "relative_intensity": 0, "raman_active": false, "kinetic_energy": "F 39%, Mg 38%, Zn 23%", "motion": "stretches Zn–F and Mg–F"}, {"frequency_cm-1": 460, "symmetry": "Au", "relative_intensity": null, "raman_active": false, "kinetic_energy": "F 54%, Mg 38%", "motion": "stretches Mg–F"}, {"frequency_cm-1": 467, "symmetry": "B1u (∥ c)", "relative_intensity": 48, "raman_active": false, "kinetic_energy": "F 91%", "motion": "stretches Mg–F"}, {"frequency_cm-1": 471, "symmetry": "B2g", "relative_intensity": null, "raman_active": true, "kinetic_energy": "F 69%, Mg 31%", "motion": "stretches Mg–F"}, {"frequency_cm-1": 471, "symmetry": "B3u (∥ a)", "relative_intensity": 59, "raman_active": false, "kinetic_energy": "F 59%, Mg 41%", "motion": "stretches Mg–F"}, {"frequency_cm-1": 471, "symmetry": "Ag", "relative_intensity": null, "raman_active": true, "kinetic_energy": "F 83%, Mg 17%", "motion": "stretches Mg–F"}, {"frequency_cm-1": 486, "symmetry": "B2u (∥ b)", "relative_intensity": 19, "raman_active": false, "kinetic_energy": "F 69%, Mg 27%", "motion": "stretches Mg–F"}, {"frequency_cm-1": 572, "symmetry": "B1g", "relative_intensity": null, "raman_active": true, "kinetic_energy": "F 54%, Mg 46%", "motion": "stretches Mg–F"}]}, "ground_state": {"method": "r²SCAN", "program": "dft", "energy_above_hull_meV_per_atom": 45, "magnetic_order": "none"}, "notes_on_the_results": {"notes": ["The second strongest line, at 399 cm⁻¹, is 96% as strong as the strongest, so a small error could make them change places.", "The Born charges, as means over directions and each element's atoms, are 2.02 for Mg, 2.14 for Zn and −1.03 for F. A line's dipole needn't follow from the mean Born charges, since their principal values run from −1.33 to −0.72 for F."]}, "run_times": {"this_property": ["r²SCAN DFPT Γ-point phonons, permittivity and Born charges with their ground state (18 atoms, 48 k-points, further k-points of its own for the field's response): 21 s on 16 vCPUs (AMD EPYC)."]}}